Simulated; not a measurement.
{"formula": "MgPtAl2", "space_group": "Cmcm", "property": "plasma frequency and Fermi velocity", "method": {"name": "r²SCAN", "program": "The DFT code and BoltzTraP2 26.3.1", "known_error": "In our tests on 28 metals, its plasma frequencies missed the measured ones by 13% in the median and were mostly too high, most of all in the magnets Fe and FeSn, at 1.7 and 2.6 times the measured."}, "notes": ["BoltzTraP2 interpolated the bands from 4808 irreducible k-points. The sums over the Fermi surface are at 300 K, without spin–orbit coupling. The plasma frequency is Drude's, unscreened. All electrons are taken to have one mean free path λ, which isn't calculated. Correlations that make electrons heavier are left out."], "values": {"plasma_frequency_eV": 6.1, "rms_fermi_velocity_1e5_m_per_s": 8.75, "resistivity_times_mean_free_path_1e-16_ohm_m2": 12.3, "lowest_plasma_frequency_eV": 4.3, "highest_plasma_frequency_eV": 7.03, "resistivity_times_mean_free_path_along_best_axis_1e-16_ohm_m2": 9.67, "resistivity_times_mean_free_path_along_worst_axis_1e-16_ohm_m2": 21.0}, "structure": {"cell": {"a": 4.035, "b": 9.259, "c": 7.356}, "sites": [["Mg", "4c", 0, 0.0665, 0.25], ["Pt", "4c", 0, 0.7813, 0.25], ["Al", "8f", 0, 0.3527, 0.0533]], "relaxed_in": "r²SCAN", "starting_structure": "a calculated one from the Alexandria database"}, "ground_state": {"method": "r²SCAN", "program": "dft", "energy_above_hull_meV_per_atom": 0, "magnetic_order": "none"}, "notes_on_the_results": {"notes": ["The plasma frequency is 7.03 eV along c, 6.60 along a and 4.30 along b, with a root mean square of 6.10. On their own k-mesh, these sums have 0.32 states per eV and atom at the Fermi level.", "The resistivity times λ is 9.67 × 10⁻¹⁶ Ω m² along c, 10.8 along a and 21.0 along b, with a harmonic mean of 12.3."]}, "run_times": {"this_property": ["r²SCAN single point with band energies (8 atoms, 400 k-points, bands at 102 k-points): 15 s on 4 vCPUs (AMD EPYC).", "r²SCAN single point with band energies, 10 runs (8 atoms, 400 k-points): from 8 s (bands at 320 k-points) to 25 s (bands at 1,602 k-points) on 16 vCPUs (AMD EPYC), summing to 2.5 min.", "BoltzTraP2, band interpolation and Boltzmann transport, 4 runs (8 atoms, 5 bands): from 10 s (102 irreducible k-points) to 22 s (1,777 irreducible k-points) on 4 vCPUs (Intel Xeon), summing to 57 s.", "BoltzTraP2, band interpolation and Boltzmann transport (8 atoms, 5 bands, 4,808 irreducible k-points): 79 s on 32 vCPUs (Intel Xeon).", "Together these used 87 vCPU-minutes."]}}